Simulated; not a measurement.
{"formula": "La2Cu2P3", "space_group": "C2/m", "property": "optical response and colour of a metal", "method": {"name": "r²SCAN", "program": "dft", "known_error": "In our tests on 21 metals, its reflectance near 633 nm missed the measured one by 4 percentage points in the median, but by 19 to 28 in copper, TiN and AuAl₂, and in an earlier test by 38 in VN."}, "notes": ["The spectrum is that of independent particles, without local fields or spin–orbit coupling. The free electrons' damping isn't calculated, but taken as 0.1 eV. The transitions between bands are smeared by 0.1 eV, and their lifetimes, which would smooth peaks and dips, are left out.", "A reflectance is a flat surface's at normal incidence, and the colour is that of its mirror reflection in daylight. They and ε are means over polarisations. The film is free-standing and has that mean ε, and the sunlight is AM1.5G. The sphere is far smaller than the wavelength, and a value for a range is a mean over photon energy.", "r²SCAN puts the filled d bands of Cu too high, so any transitions from them begin too low, in a true metal by some tenths of an eV. r²SCAN misplaces the f levels of La, so the transitions from or to them are unreliable."], "caution": "Some of these results are doubtful; see the notes after them.", "values": {"unscreened_plasma_energy_of_free_electrons_eV": null, "polarisation_of_plasmon_and_onset": "none, as they are those of the mean ε", "lowest_plasmon_eV": null, "interband_onset_eV": null, "reflectance_percent": {"450 nm": 42, "550 nm": 44, "633 nm": 41, "650 nm": 42}, "permittivity_at_633_nm": {"ε1": 11, "ε2": 13}, "interband_ε2": {"0.5 eV": 5.7, "0.75 eV": 11, "1 eV": 11, "1.25 eV": 15, "1.5 eV": 14, "2 eV": 13, "3 eV": 12, "5 eV": 9.0}, "colour_CIELAB": {"L*": 72, "a*": -2, "b*": 1, "C*": 2}, "sunlight_absorbed_by_an_opaque_piece_percent": 56, "daylight_through_a_10_nm_film_percent": 28, "width_of_hyperbolic_range_eV": 0.0, "absorption_of_a_small_sphere_in_water_um2_per_um3": {"400 to 700 nm": 12, "700 to 1350 nm": 3.5}, "mean_interband_ε2_from_800_to_2500_nm": 12}, "structure": {"cell": {"a": 15.296, "b": 4.099, "c": 11.359, "beta": 126.9}, "sites": [["La", "4i", 0.1057, 0, 0.4368], ["La", "4i", 0.2389, 0, 0.8428], ["Cu", "4i", 0.084, 0, 0.1416], ["Cu", "4i", 0.4544, 0, 0.1777], ["P", "4i", 0.105, 0, 0.9517], ["P", "4i", 0.3503, 0, 0.7064], ["P", "4i", 0.4308, 0, 0.3794]], "relaxed_in": "r²SCAN", "starting_structure": "a calculated one from the Alexandria database"}, "ground_state": {"method": "r²SCAN", "program": "dft", "energy_above_hull_meV_per_atom": 19, "magnetic_order": "none"}, "notes_on_the_results": {"notes": ["In this method it is a semimetal, whose few free carriers depend on how the Fermi level is smeared. Their plasma energy comes out about 0.5 eV (0.6 along b, 0.5 at 48° from c and 0.3 at 11° from a), which is too rough to count as a value, and the plasmon gets none either.", "Up to 8 eV, the mean ε₂ of the transitions between bands has a local peak of 16 at 2.3 eV. It is already over 1 at 0.3 eV, the lowest energy that is looked at, so no onset is given.", "At 633 nm, depending on the polarisation, the reflectance runs from 36 to 45%, a contrast of 9 points.", "The absorption of a small sphere of it in water has no strong, clear peak between 0.5 and 5 eV, but rises to 47 μm² per μm³ by 5 eV. The sphere's plasmon needs ε₁ near −3.5 and a small ε₂.", "From 5.23 eV to 5.50 eV, ε₁ is negative for one polarisation and positive for another, and that is the widest of several such stretches. But to count as hyperbolic it has to be larger in size than ε₂ in both, and no such range is 0.05 eV wide. Within that stretch it comes nearest at 5.36 eV, where ε is −0.21 + 8.4i at 23° from c and 1.1 + 9.0i at 60° from a.", "The remaining notes are on the crystal's structure and ground state.", "The ground state's bands, in r²SCAN, touch or overlap only slightly, and that functional can close a real gap."]}, "run_times": {"this_property": ["r²SCAN single point with independent-particle optics (14 atoms, 240 k-points, 206 bands, k·p interpolation between the k-points): 69 s on 16 vCPUs (AMD EPYC)."]}}